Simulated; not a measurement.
{"formula": "Y2Mg3Ag9", "space_group": "C222", "property": "optical response and colour of a metal", "method": {"name": "r²SCAN", "program": "dft", "known_error": "In our tests on 21 metals, its reflectance near 633 nm missed the measured one by 4 percentage points in the median, but by 19 to 28 in copper, TiN and AuAl₂, and in an earlier test by 38 in VN."}, "notes": ["The spectrum is that of independent particles, without local fields or spin–orbit coupling. The free electrons' damping isn't calculated, but taken as 0.1 eV. The transitions between bands are smeared by 0.1 eV, and their lifetimes, which would smooth peaks and dips, are left out.", "A reflectance is a flat surface's at normal incidence, and the colour is that of its mirror reflection in daylight. They and ε are means over polarisations. The film is free-standing and has that mean ε, and the sunlight is AM1.5G. The sphere is far smaller than the wavelength, and a value for a range is a mean over photon energy.", "r²SCAN puts the filled d bands of Ag too high, so any transitions from them begin too low, in a true metal by some tenths of an eV.", "The lowest plasmon is taken as the first energy at which ε₁ rises through zero with an ε₂ under 2, or under 5 if that zero is sharp. The strongest peak of energy loss can lie far higher. Over 8 eV ε₁ often grazes zero, so the plasmon can be many eV wide, and another zero could have counted. Its energy hasn't been tested against measurement."], "structure": {"cell": {"a": 5.45, "b": 10.015, "c": 10.014}, "sites": [["Y", "4k", 0.25, 0.25, 0.7484], ["Mg", "2a", 0, 0, 0], ["Mg", "2b", 0, 0.5, 0], ["Mg", "2c", 0.5, 0, 0.5], ["Ag", "2d", 0, 0, 0.5], ["Ag", "4k", 0.25, 0.25, 0.0532], ["Ag", "4k", 0.25, 0.25, 0.4441], ["Ag", "8l", 0.2497, 0.4456, 0.2489]], "relaxed_in": "r²SCAN", "starting_structure": "a guess, made by putting other elements into another crystal's structure, and relaxing or resizing it with learned potentials"}, "values": {"unscreened_plasma_energy_of_free_electrons_eV": 4.6, "least_unscreened_plasma_energy_over_polarisations_eV": 4.48, "polarisation_of_plasmon_and_onset": "none, as they are those of the mean ε", "lowest_plasmon_eV": 9.13, "interband_onset_eV": null, "reflectance_percent": {"450 nm": 58, "550 nm": 68, "633 nm": 75, "650 nm": 76}, "permittivity_at_633_nm": {"ε1": -14, "ε2": 10}, "interband_ε2": {"0.5 eV": 92, "0.75 eV": 48, "1 eV": 43, "1.25 eV": 33, "1.5 eV": 23, "2 eV": 9.5, "3 eV": 6.6, "5 eV": 4.9}, "plasmonic_quality_−ε1/ε2_at_633_nm": 1.4, "colour_CIELAB": {"L*": 86, "a*": 3, "b*": 9, "C*": 10}, "sunlight_absorbed_by_an_opaque_piece_percent": 27, "daylight_through_a_10_nm_film_percent": 39, "width_of_hyperbolic_range_eV": 0.0, "absorption_of_a_small_sphere_in_water_um2_per_um3": {"400 to 700 nm": 27, "700 to 1350 nm": 3.1}, "mean_interband_ε2_from_800_to_2500_nm": 43}, "ground_state": {"method": "r²SCAN", "program": "dft", "energy_above_hull_meV_per_atom": 21, "magnetic_order": "none"}, "notes_on_the_results": {"notes": ["The free electrons' plasma energy is 4.60 eV (4.5 along a, 4.7 along b and 4.6 along c). With the transitions between bands, the lowest plasmon lies at 9.13 eV, where the mean ε₁ rises through zero and ε₂, with the free electrons' part, is 1.2.", "The mean ε₂ of the transitions between bands is already over 1 at 0.3 eV, the lowest energy that is looked at, so no onset is given. A clear window, in which it stays under 1 just above the plasmon, is looked for only where the plasmon lies under 5 eV.", "The absorption of a small sphere of it in water has no strong, clear peak between 0.5 and 5 eV, but rises to 100 μm² per μm³ by 5 eV. The sphere's plasmon needs ε₁ near −3.5 and a small ε₂."]}, "run_times": {"this_property": ["r²SCAN single point with independent-particle optics (14 atoms, 256 k-points, 203 bands, k·p interpolation between the k-points): 7.9 min on 4 vCPUs (Intel Xeon)."]}}